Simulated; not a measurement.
{"material": "amorphous Si₆₇P₂₀Zr₁₃ oxide", "nominal_atomic_percent": {"O": 67.74, "P": 6.45, "Si": 21.61, "Zr": 4.19}, "how_its_cells_were_made": "The learned potential PET-MAD-S 1.6 cooled 6 melts of about 99 atoms (starting temperature 4000 to 4500 K) at 88 to 99 K/ps, with its pressure corrected to DFT's, to 45% of their starting temperature, and then to 300 K in a few ps. VASP, in r²SCAN+rVV10 without spin, then relaxed each glass's atoms and volume at 0 K. Springs kept the hot anions from pairing. So fast a quench leaves more disorder than a real glass has, and the composition may really crystallise or unmix.", "cell": "Number 6 of 6. One cell's values scatter about the glass's.", "atoms_in_the_cell": {"O": 67, "P": 6, "Si": 22, "Zr": 4}, "structure": {"method": "A learned potential's quench, last relaxed in r²SCAN+rVV10 by our DFT code.", "cubic_cell_side_angstrom": 11.159, "positions_angstrom": {"O": [[2.71, 9.98, 2.49], [1.02, 6.81, 2.89], [1.02, 6.39, 7.61], [4.84, 1.62, 10.35], [3.4, 10.89, 9.02], [9.95, 0.72, 0.14], [8.79, 6.15, 4.42], [7.92, 10.12, 4.41], [9.14, 5.52, 7.67], [7.42, 8.72, 2.31], [6.86, 7.82, 4.47], [5.79, 10.27, 9.66], [9.58, 0.89, 5.95], [1.91, 4.79, 1.36], [2.88, 2.22, 9.24], [8.61, 2.98, 0.49], [4.34, 8.71, 7.97], [0.24, 2.13, 4.47], [0.71, 9.86, 0.46], [2.48, 6.32, 4.96], [5.89, 2.66, 5.31], [7.09, 0.98, 6.93], [3.1, 1.5, 4.32], [1.3, 9.08, 7.71], [10.25, 7.55, 9.29], [0.66, 0.46, 2.04], [0.09, 3.38, 2.25], [1.69, 4.39, 8.9], [6.85, 4.85, 0.1], [5.08, 6.64, 10.54], [8.78, 8.16, 6.32], [3.75, 8.82, 10.5], [7.78, 9.86, 11.16], [2.61, 6.6, 9.56], [9.4, 5.36, 10.65], [7.67, 1.06, 10.07], [2.76, 0.41, 0.34], [0.74, 0.49, 8.76], [3.37, 5.62, 7.43], [9.86, 2.52, 9.41], [9.27, 3.62, 3.97], [0.07, 7.36, 5.36], [4.41, 3.49, 3.29], [4.6, 7.51, 5.92], [4.72, 5.01, 5.34], [5.57, 9.74, 3.54], [2.89, 7.05, 0.97], [4.71, 4.24, 9.81], [6.2, 9.43, 6.46], [7.07, 6.06, 6.38], [6.77, 5.54, 8.74], [7.43, 3.7, 7.19], [1.0, 0.22, 6.18], [0.34, 6.64, 0.32], [0.25, 2.62, 7.0], [5.16, 2.6, 7.81], [9.62, 9.95, 1.88], [9.12, 7.69, 0.57], [8.1, 10.12, 8.51], [1.06, 2.79, 0.03], [4.54, 1.08, 2.46], [0.44, 4.81, 4.44], [8.63, 5.17, 1.98], [6.77, 4.56, 3.71], [3.83, 9.86, 5.74], [2.5, 2.55, 2.08], [10.28, 9.95, 7.28]], "P": [[3.66, 2.16, 3.06], [4.81, 8.94, 6.5], [6.99, 9.18, 3.72], [1.33, 3.36, 1.36], [2.1, 5.73, 8.38], [7.71, 5.19, 7.53]], "Si": [[5.5, 3.95, 4.45], [10.69, 10.87, 1.11], [4.39, 9.66, 9.29], [1.84, 10.69, 1.33], [3.59, 7.24, 10.7], [0.93, 6.38, 4.47], [7.98, 7.1, 5.46], [8.51, 9.05, 1.14], [1.47, 6.4, 1.41], [0.65, 10.54, 7.56], [4.48, 2.77, 9.24], [6.45, 2.4, 6.83], [10.08, 6.85, 10.7], [10.88, 3.5, 3.88], [9.01, 1.82, 10.57], [3.38, 0.89, 10.12], [8.35, 4.88, 3.53], [8.41, 4.58, 0.5], [11.09, 1.44, 5.91], [5.88, 5.32, 10.09], [3.73, 6.13, 5.91], [7.36, 10.64, 9.8]], "Zr": [[0.61, 2.51, 8.9], [3.86, 10.71, 3.88], [8.37, 10.54, 6.57], [10.76, 7.9, 7.33]]}}, "density": {"method": "The volume that VASP's r²SCAN+rVV10 gave after the learned potential's quench.", "known_error": "It was 4% from the measured density (root mean square) in 45 oxide glasses and dense films.", "g_per_cm3": 2.68}, "thermal_conductivity": {"method": "Calculated by the harmonic theory of Allen and Feldman, in r²SCAN+rVV10 without spin, by our plane-wave PAW DFT code. That relaxed the cell's atoms again at its volume, to 0.003 eV/Å, and found its force constants by perturbation theory, at 500 eV and Γ. They were interpolated to 4×4×4 wavevectors, with the long-ranged forces of the Born charges. A mode's diffusivity sums its couplings to the others by the heat flux, and we gave that sum's delta function a Gaussian's standard deviation of 1.5 meV, which is four spacings of the lower half of the modes. The modes have Bose–Einstein statistics, and the structure is frozen at every temperature. Anharmonicity, the long free paths of sound waves, any electrons' heat and a film's interfaces are left out.", "known_error": "It usually reads low, and it failed its check on films. For about 55 bulk oxide glasses at room temperature, it gave a median 0.8 of the measured value, and 0.65 to 1.1 for eight in ten. About a quarter of those were measured as diffusivities, which we multiplied by our own heat capacities. For 19 oxide and nitride films the median was 0.8 too, but that range was 0.5 to 1.6, and it predicted the changes between one laboratory's films no better than assuming none. In–Zn and In–Ga–Zn oxides read 0.45 to 0.75, and no oxide of Hf or Zr could be checked. Other temperatures are nearly unchecked, and the cold values can be much lower still, as Si₃N₄'s was at 100 K.", "at_300_k_w_per_m_k": 0.862, "along_x_y_and_z_at_300_k_w_per_m_k": [0.876, 0.862, 0.848], "by_temperature_w_per_m_k": {"100 K": 0.462, "150 K": 0.625, "200 K": 0.732, "250 K": 0.807, "300 K": 0.862, "400 K": 0.939, "500 K": 0.989, "600 K": 1.02}}, "dielectric_response": {"method": "Perturbation theory in r²SCAN+rVV10 by our DFT code, on a shifted 2×2×2 mesh, with the ions' part from the harmonic modes at Γ. One soft mode can dominate that part in a cell.", "known_error": "These weren't themselves checked against measurements. In 356 oxide cells both constants were a median 2% above those of a method in VASP, whose static constant erred by about 25% against measured oxides. That one was 1.6 to 1.8 times too high for five of nine films with much La or Zr, and only 0.4 to 0.6 of the four highest measured constants, those of Nb₂O₅, SrTa₂O₆, LaLuO₃ and a bismuth borate.", "electronic_dielectric_constant": 2.45, "static_dielectric_constant": 5.03, "mean_born_charges_e": {"O": -1.71, "P": 3.77, "Si": 3.35, "Zr": 4.55}}, "run_times": ["r²SCAN+rVV10 relaxation, perturbation theory with a field and Allen–Feldman sums in our DFT code (99 atoms): 380 s on 16 vCPUs (AMD EPYC)."]}